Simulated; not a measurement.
{"formula": "Sc3CBi", "space_group": "Cmmm", "property": "relaxed structure and formation energy", "method": {"name": "r²SCAN", "program": "our DFT code", "known_error": "On compounds other than oxides and halides in our tests, it missed measured formation enthalpies by 0.06 eV per atom and volumes by 1.6% on average. Its competing phases and elements may have used any of our builds. Put on one zero, their energies agreed within 0.13 meV per atom in nine of ten, but about one magnetic run in fifty ended in another state."}, "notes": ["A learned potential took the relaxation's first steps, and DFT finished it. No distortion of lower symmetry was looked for, except any that an order of spins or orbitals brings, so the crystal may be unstable against one.", "The values with spin–orbit coupling rest on a further run, with no atom moved and the spins started along c. All the others leave it out. In our tests on six compounds, our DFT code and VASP differed by 0.01 eV per atom on average in the coupling's effect on the formation energy.", "The hull is built from a list of measured and predicted phases of these elements, in the same method. Most of those were relaxed by a learned potential and then loosely by DFT, which in a few left the potential's cell as it was.", "In our tests the cohesive energies of 22 transition metals missed by 0.4 eV per atom on average, and a compound carries its elements' errors in proportion.", "Without spin–orbit coupling, which lowers free atoms of Tl, Pb, Bi and Po, the cohesive energy is too high.", "The states at the Fermi level are averaged over about 0.1 eV.", "A label such as Sc1 counts that element's sites, in the structure's order.", "The formation energy is relative to hcp Sc (ferromagnetic in r²SCAN, unlike the real metal; the moments lower that metal by about 40 meV per Sc atom), graphite and rhombohedral Bi."], "caution": "Some of these results are doubtful; see the notes after them.", "structure": {"cell": {"a": 6.383, "b": 13.601, "c": 4.497}, "sites": [["Sc", "4e", 0.25, 0.25, 0], ["Sc", "4g", 0.2315, 0, 0], ["Sc", "4j", 0, 0.1288, 0.5], ["C", "4i", 0, 0.1295, 0], ["Bi", "4j", 0, 0.3652, 0.5]], "relaxed_in": "r²SCAN", "before_relaxation": {"source": "a calculated one from the Alexandria database", "space_group": "Cmmm", "cell": {"a": 6.421, "b": 13.615, "c": 4.515}, "sites": [["Sc", "4e", 0.25, 0.25, 0], ["Sc", "4g", 0.2308, 0, 0], ["Sc", "4j", 0, 0.1286, 0.5], ["C", "4i", 0, 0.1291, 0], ["Bi", "4j", 0, 0.3665, 0.5]]}}, "values": {"formation_energy_eV_per_atom": -0.768, "energy_above_hull_meV_per_atom": 0, "cohesive_energy_eV_per_atom": 5.16, "band_gap_eV": 0.0, "states_at_fermi_level_per_eV_per_atom": 0.5, "unenhanced_sommerfeld_coefficient_mJ_per_K2_per_mol_of_atoms": 1.18, "density_g_per_cm3": 6.05, "volume_Å3_per_atom": 19.52, "magnetic_order": "ferromagnetic", "kind_of_order_is_decided_in_this_method": false, "net_moment_μB_per_formula_unit": 0.23, "formation_energy_with_spin_orbit_eV_per_atom": -0.748, "band_gap_with_spin_orbit_eV": 0.0, "states_at_fermi_level_with_spin_orbit_per_eV_per_atom": 0.5, "dimensions_of_bonding": 3, "is_polar": false, "nearest_neighbours_Å": {"Sc–C": 2.25, "Sc–Bi": 3.17}, "neighbours": {"Sc1": "2 C at 2.29 Å (180° apart), 4 Bi at 3.17 Å and 8 Sc (2 at 3.19, 4 at 3.21 and 2 at 3.40 Å)", "Sc2": "2 C at 2.30 Å (100° apart), 8 Sc at 2.96 to 3.43 Å and 4 Bi at 3.37 Å", "Sc3": "2 C at 2.25 Å (180° apart), 3 Bi (2 at 3.19 and 1 at 3.22 Å) and 9 Sc (8 at 3.21 and 1 at 3.50 Å)", "C": "6 Sc (2 at 2.25, 2 at 2.29 and 2 at 2.30 Å) [CSc₆ octahedron, angles 80 to 96°]", "Bi": "11 Sc at 3.17 to 3.37 Å and 1 Bi at 3.67 Å"}, "lowest_mixture_of_other_formulas": [{"formula": "Sc10C3Bi4", "space_group": "I4/mmm", "share_of_atoms": 0.85, "formation_energy_eV_per_atom": -0.791, "structure_is_from": "Alexandria"}, {"formula": "Sc2C", "space_group": "R-3m", "share_of_atoms": 0.15, "formation_energy_eV_per_atom": -0.579, "structure_is_by_analogy": true}], "energy_above_that_mixture_meV_per_atom": -9}, "notes_on_the_results": {"notes": ["Another structure of this formula, one from OQMD in space group Pm-3m, lies 3 meV per atom above the crystal, which counts as a tie, and its volume is about 3% smaller.", "The magnetic order is undecided, since the lowest states are too close to rank with confidence. DFT often gives a metal weak moments that the real one lacks, so this one's may not be real."]}, "run_times": {"relaxation_and_ground_state": ["The learned potential PET-MAD, first guess at the structure, which DFT may not use (10 atoms): 11 s on 4 vCPUs (AMD EPYC).", "Our DFT code, r²SCAN single point, 8 runs (10 atoms): from 9 s (160 k-points, light settings) to 26 s (160 k-points, spin-polarised, light settings) on 4 vCPUs (AMD EPYC), summing to 2.6 min.", "Our DFT code, r²SCAN single point, 5 runs (spin-polarised): from 15 s to 88 s (both of those: 20 atoms, 120 k-points, light settings) on 16 vCPUs (AMD EPYC), summing to 2.9 min.", "Our DFT code, r²SCAN relaxation, 2 runs (10 atoms, 192 k-points, 5 steps): 10 s and 21 s (spin-polarised) on 16 vCPUs (AMD EPYC).", "Our DFT code, r²SCAN single point with band energies (10 atoms, 480 k-points, bands at 211 k-points, spin-polarised): 24 s on 16 vCPUs (AMD EPYC).", "Our DFT code, r²SCAN single point with density of states (10 atoms, 175 k-points, 1,400-point k-mesh for the density of states, spin-polarised): 16 s on 16 vCPUs (AMD EPYC).", "Our DFT code, r²SCAN+SOC single point with density of states (10 atoms, 175 k-points, 1,400-point k-mesh for the density of states): 61 s on 16 vCPUs (AMD EPYC).", "Together these used 92 vCPU-minutes."]}}